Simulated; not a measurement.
{"formula": "Sr2UO2N2", "space_group": "I4/mmm", "property": "Bader charges", "method": {"name": "r²SCAN, with Bader's analysis of the density", "program": "our DFT code", "known_error": "In our tests on over 100 crystals, our DFT code's and VASP's mean charges of an element differed by 0.01 e in the median, and by about 0.3 e at most, in perchlorates, where our DFT code's match a calculation with all the electrons."}, "notes": ["A Bader charge is not an oxidation state: in a salt it's usually smaller, and in an alloy it also counts how the atoms share the space.", "Our own script averages the atoms' charges, and gives any maximum of the density on a bond between two like atoms of a non-metal or metalloid to those atoms.", "The values leave out spin–orbit coupling.", "The remaining notes are on the crystal's structure and ground state.", "In our tests against measurement, r²SCAN bound U₂N₃ too strongly, by 0.12 to 0.15 eV per atom, though it had UN's formation energy right.", "The gap in r²SCAN is typically 20 to 30% too narrow, by our tests.", "With spin–orbit coupling a gap in r²SCAN is usually too narrow, so it needn't be nearer the real one than the gap without."], "values": {"mean_charges_e": {"Sr": 1.58, "U": 2.62, "O": -1.37, "N": -1.52}, "mean_basin_volumes_Å3": {"Sr": 18.1, "U": 14.2, "O": 18.6, "N": 14.2}}, "structure": {"cell": {"a": 4.227, "c": 12.993}, "sites": [["Sr", "4e", 0, 0, 0.3535], ["U", "2a", 0, 0, 0], ["O", "4e", 0, 0, 0.168], ["N", "4c", 0, 0.5, 0]], "relaxed_in": "r²SCAN", "starting_structure": "a calculated one from the Alexandria database"}, "ground_state": {"method": "r²SCAN", "program": "our DFT code", "energy_above_hull_meV_per_atom": 30, "magnetic_order": "none"}, "run_times": {"this_property": ["Our DFT code, r²SCAN single point with Bader charges (7 atoms, 400 k-points): 23 s on 4 vCPUs (Intel Xeon)."]}}